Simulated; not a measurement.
{"formula": "K2GeSe3", "space_group": "P-1", "property": "Seebeck coefficient against doping and temperature", "of": {"carriers": "holes"}, "method": {"name": "Boltzmann equation at a constant relaxation time, on HSE06's bands with spin–orbit coupling, as our own script fitted them to its levels and r²SCAN's", "program": "The DFT code and BoltzTraP2 26.3.1", "known_error": "In our only tests with gaps over 1 eV in r²SCAN, on three oxides and TiCoSb, whose gaps reach 2.2 eV, it fell short of all 14 measured coefficients, typically by a third."}, "notes": ["BoltzTraP2 interpolated the bands from 382 k-points that symmetry leaves distinct, and misses further points near the edges by about 1 meV.", "Each mass is that of one parabolic band with as many holes and the same conductivity or Seebeck coefficient.", "The values without an axis are for grains of all orientations side by side. In so low a symmetry the axes are the conductivity's principal ones, which are found anew at each doping and temperature.", "While one sign of carrier conducts, the coefficient depends on how the relaxation time changes with energy, and not on its length. The second set of values has scattering in proportion to the density of states, which in doped crystals missed measurements by more, nearly always falling short, and sometimes had the wrong sign.", "The highest power factor is sought among the dopings of 10¹⁷ to 10²¹ per cm³ that give the coefficient the carriers' own sign, and leave the Fermi level within 0.5 eV of the gap.", "Doping only moves the Fermi level in the static crystal's bands, which is crude at 10²¹ per cm³. Phonon drag and polarons are left out, and whether the crystal can be so doped or so heated isn't calculated.", "The remaining notes are on the crystal's structure and ground state.", "The gap in r²SCAN+rVV10 is typically 20 to 30% too narrow, by our tests."], "structure": {"cell": {"a": 6.811, "b": 7.371, "c": 8.497, "alpha": 74.47, "beta": 72.64, "gamma": 66.77}, "sites": [["K", "2i", 0.1004, 0.2023, 0.1176], ["K", "2i", 0.3563, 0.5368, 0.3146], ["Ge", "2i", 0.3594, 0.0596, 0.6872], ["Se", "2i", 0.1564, 0.3874, 0.716], ["Se", "2i", 0.2761, 0.9552, 0.4705], ["Se", "2i", 0.3708, 0.8132, 0.921]], "relaxed_in": "r²SCAN+rVV10", "starting_structure": "a calculated one from the Materials Project"}, "values": {"net_doping_per_cm3": [1e+18, 1e+19, 1e+20, 1e+21], "seebeck_coefficient_microvolt_per_K": {"300 K": [634, 436, 242, 78], "600 K": [718, 520, 322, 134], "900 K": [761, 563, 365, 170]}, "seebeck_coefficient_with_scattering_by_density_of_states_microvolt_per_K": {"300 K": [570, 372, 180, 28], "600 K": [663, 465, 268, 83], "900 K": [715, 516, 318, 125]}, "seebeck_coefficient_by_axis_microvolt_per_K": {"best conducting": {"300 K": [629, 431, 237, 70], "600 K": [709, 511, 314, 124], "900 K": [751, 552, 354, 158]}, "second": {"300 K": [659, 461, 266, 106], "600 K": [750, 552, 355, 169], "900 K": [794, 595, 397, 203]}, "third": {"300 K": [654, 456, 266, 116], "600 K": [754, 556, 359, 168], "900 K": [796, 597, 399, 204]}}, "conductivity_over_relaxation_time_1e18_per_ohm_m_s": {"300 K": [0.018, 0.18, 1.7, 11], "600 K": [0.01, 0.1, 1.0, 7.8], "900 K": [0.0068, 0.068, 0.66, 5.6]}, "conductivity_over_relaxation_time_by_axis_1e18_per_ohm_m_s": {"best conducting": {"300 K": [0.046, 0.46, 4.3, 26], "600 K": [0.025, 0.25, 2.4, 18], "900 K": [0.015, 0.15, 1.5, 12]}, "second": {"300 K": [0.0061, 0.061, 0.59, 4.6], "600 K": [0.0044, 0.044, 0.43, 3.8], "900 K": [0.0033, 0.033, 0.33, 3.0]}, "third": {"300 K": [0.0027, 0.027, 0.26, 2.1], "600 K": [0.002, 0.02, 0.19, 1.7], "900 K": [0.0015, 0.015, 0.15, 1.4]}}, "fermi_level_below_the_valence_band_top_eV": {"300 K": [-0.13, -0.07, -0.01, 0.08], "600 K": [-0.33, -0.22, -0.09, 0.04], "900 K": [-0.56, -0.38, -0.2, -0.01]}, "conductivity_mass_in_electron_masses": {"300 K": [1.5, 1.6, 1.6, 2.5], "600 K": [2.7, 2.7, 2.8, 3.6], "900 K": [4.2, 4.2, 4.2, 5.0]}, "seebeck_mass_in_electron_masses": {"300 K": [3.0, 3.0, 3.0, 2.7], "600 K": [2.8, 2.8, 2.8, 2.6], "900 K": [2.6, 2.6, 2.6, 2.4]}, "highest_power_factor_over_relaxation_time_1e10_W_per_m_K2_s": {"300 K": 11, "600 K": 16, "900 K": 16}, "doping_at_that_power_factor_per_cm3": {"300 K": 2e+20, "600 K": 5e+20, "900 K": 8e+20}, "seebeck_coefficient_at_that_power_factor_microvolt_per_K": {"300 K": 176, "600 K": 186, "900 K": 192}, "gap_of_these_bands_eV": 2.61}, "ground_state": {"method": "r²SCAN+rVV10", "program": "dft", "energy_above_hull_meV_per_atom": 0, "magnetic_order": "none"}, "notes_on_the_results": {"notes": ["The bands are r²SCAN's, corrected by a fit to HSE06's own levels at 37 k-points. Near the edges the fit misses a point that is left out of it by about 7 meV, on average.", "The bands have a gap of 2.61 eV, against a gap of 2.05 eV in r²SCAN with spin–orbit coupling.", "Within 0.3 eV of their top, the valence bands have maxima at Γ (one valley), at Γ (one valley, 0.08 eV lower), at Γ (one valley, 0.28 eV lower) and at the zone-boundary point k = (0, 0.5, 0.5) (one valley, 0.28 eV lower). Here k is in the reciprocal axes of the conventional cell. Valleys with a barrier of under 15 meV between them count as one."]}, "run_times": {"this_property": ["r²SCAN single point, 2 runs (12 atoms): 11 s (36 k-points) and 33 s (120 k-points) on 4 vCPUs (Intel Xeon 6975P-C).", "r²SCAN single point with band energies (12 atoms, 36 k-points, bands at 106 k-points): 25 s on 4 vCPUs (Intel Xeon 6975P-C).", "r²SCAN single point with band energies, 2 runs (12 atoms, 36 k-points): 9 s (bands at 45 k-points) and 24 s (bands at 53 k-points) on 16 vCPUs (AMD EPYC).", "r²SCAN+SOC single point with band energies, 8 runs (12 atoms, 36 k-points): from 32 s (bands at 7 k-points) to 71 s (bands at 95 k-points) on 16 vCPUs (Intel Xeon), summing to 6.5 min.", "Gaussian-process model of a hybrid's correction to the bands, 3 runs: 2 to 3 s each on 4 vCPUs (AMD EPYC), summing to 8 s.", "HSE06+SOC single point with band energies, 3 runs (12 atoms, 12 k-points, light settings): from 86 s (bands at 9 k-points) to 1.8 min (bands at 12 k-points) on 32 vCPUs (Intel Xeon), summing to 4.7 min.", "BoltzTraP2, band interpolation and Boltzmann transport (12 atoms, 11 bands, 382 irreducible k-points): 6 s on 4 vCPUs (AMD EPYC).", "BoltzTraP2, band interpolation and search for valleys (12 atoms, 11 bands, 382 irreducible k-points): 3 s on 4 vCPUs (AMD EPYC).", "Together these used 4.5 vCPU-hours."]}}